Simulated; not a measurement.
{"property": "migration barrier of a dopant or an impurity", "host": "YOF", "host_structure": "rhombohedral", "guest": "Ca", "defect": "interstitial Ca", "charge": 2, "unpaired_electrons": 0, "choice_of_charge": "Only this charge was tried. It needn't be the stable one at a given Fermi level.", "definition": "The highest point of the lowest path that was found on which the guest can travel without end in at least one direction, counted from the defect's lowest form (a form is a relaxed local minimum), at a fixed charge and spin. As for diffusion in equilibrium, the path needn't pass through that form, though a guest that starts there has to get out of it first. The guest may take a host atom's site while that atom stays beside it (within 3.3 Å for the lowest form, unless the path has a lower one, and about 4.7 Å on the way, or 0.3 Å more in the larger cell). It leaves out the energy to form the defect, and any trapping at others.", "method": "Plane-wave PAW DFT in our DFT code, on the host's r²SCAN lattice, with the supercell fixed and all atoms free. Forms were relaxed from many starts and joined by climbing-image elastic bands, in r²SCAN at 420 eV, in 96 sites with one mean-value k-point. The search then went on from its low forms and hops in 288 sites with the Γ point. In all it took 78 relaxations and 51 bands in r²SCAN. r²SCAN's barrier is from single points on the deciding structures, at 520 eV with one mean-value k-point. HSE06's adds to each of those the change from r²SCAN to HSE06 in the 96-site cell, where both relaxed the forms and the bands. HSE06 had no search of its own. The barrier has no spin polarisation. Single points at 420 eV, with the searches' k-points, then tested the lowest form and the highest saddle against r²SCAN's triplet and, if that lay under 2.5 eV above, against a start with opposite spins. Warnings about magnetism can come from those. A charged cell has a uniform background, and no correction, which would nearly cancel in a barrier. There is no zero-point, thermal, spin–orbit or added dispersion term.", "known_errors": "Against measured barriers of interstitials, r²SCAN missed 13 in covalent semiconductors, mostly silicon, by 0.11 eV on average (at worst 0.75 too low); 5 of H, Li and He in TiO₂, SnO₂ and In₂O₃ by 0.42 eV on average (at worst 1.15 too low); and 10 loosely measured ones, most in nitrides, by 0.43 eV on average (at worst 1.15 too low). HSE06 did about as well. None was of a halogen or in HfO₂, ZrO₂ or Al₂O₃, and a measured barrier can include trapping or be along a harder direction. The search can miss a lower form or path. A second one, with other random starts and twice the effort, moved 3 of 97 barriers by over 0.1 eV. VASP, on the same structures, came within 0.02 eV of 18 r²SCAN barriers of closed-shell defects in hosts with a gap, on average, and 0.11 at worst.", "doubts": ["Some of these results are doubtful; see the notes after them."], "migration_barrier_eV": {"r2SCAN": 3.85, "HSE06": 3.82}, "r2SCAN_barrier_is_for_travel": "in all three dimensions", "directions": {"about": "These are r²SCAN's as relaxed, and those by extent count from form A. Directions and planes are in the conventional cell, and stand for their equivalents, which together may span more dimensions than one path does. All but the lowest had a lighter search, and so are upper bounds.", "r2SCAN_barriers_by_extent_of_travel_eV": {"in all three dimensions": 3.85}}, "path": {"about": "Structures and energies here are r²SCAN's as relaxed, before the final single points, and energies count from form A. A letter stands for all of a form's copies by symmetry, and a hop may be taken either way. Up to five of the lowest forms are listed, with those on the path. Other atoms than those named may lie well off their sites.", "forms": {"A": {"r2SCAN_energy_eV": 0.0, "is": "Ca between the sites. Nearest to the guest are 6 F at 2.26 Å and 2 O at 2.26 Å."}, "B": {"r2SCAN_energy_eV": 1.27, "is": "Ca between the sites. Nearest to the guest are 6 O at 2.32 Å, 2 F at 2.40 Å and 6 Y at 2.85 Å."}, "C": {"r2SCAN_energy_eV": 1.75, "is": "Ca 0.3 Å from a site of Y, with a displaced Y atom 3.0 Å from it. Nearest to the guest are 3 O at 2.23 Å, 1 F at 2.32 Å, 1 O at 2.59 Å and 3 F at 2.60 to 2.63 Å."}, "D": {"r2SCAN_energy_eV": 3.34, "is": "Ca 0.3 Å from a site of F, with a displaced F atom 4.2 Å from it. Nearest to the guest are 3 F at 2.13 to 2.26 Å and 3 O at 2.27 to 2.28 Å."}, "E": {"r2SCAN_energy_eV": 3.6, "is": "Ca on a site of F, with a displaced F atom 2.2 Å from it. Nearest to the guest are 4 F at 2.20 to 2.25 Å, 3 O at 2.34 to 2.46 Å and 2 Y at 2.74 Å."}}, "hops": [{"hop": 1, "between": ["A", "D"], "largest_moves": "Ca by 2.3 Å, F by 1.9 Å and F by 1.8 Å", "r2SCAN_energies_along_it_eV": [0.0, 0.33, 0.99, 2.09, 3.36, 3.83, 3.51, 3.34]}, {"hop": 2, "between": ["B", "D"], "largest_moves": "Ca by 2.2 Å, F by 1.9 Å and F by 1.8 Å", "r2SCAN_energies_along_it_eV": [1.27, 1.44, 1.99, 2.61, 3.48, 3.85, 3.56, 3.34], "is_the_highest": true}], "a_sequence_of_hops_that_repeats": [1, 2, 2, 1], "at_the_highest_saddle": "Nearest to the guest are 1 F at 2.10 Å and 3 O at 2.15 to 2.17 Å."}, "r2SCAN_as_relaxed_by_sites_in_the_supercell_eV": {"96": 3.8, "288": 3.85, "96, for the larger cell's form and saddle": 3.75}, "structures": {"about": "The cells are the host's r²SCAN ones. The atoms are those within 4.5 Å of the guest, in Å from it, as r²SCAN relaxed them. The saddle needn't lie beside the lowest form.", "space_group": "R-3m (166)", "conventional_cell_ang": [[3.796, 0.0, 0.0], [-1.898, 3.288, 0.0], [0.0, 0.0, 18.905]], "supercell_ang": [[15.185, 0.0, 0.0], [7.593, 13.151, 0.0], [0.0, 0.0, 18.905]], "lowest_form": ["Ca 0.00 0.00 0.00", "F 1.87 1.08 -0.67", "F 0.00 -2.16 -0.68", "F 1.87 -1.08 0.68", "F 0.00 2.16 0.68", "F -1.87 1.08 -0.68", "O 0.00 0.00 -2.26", "O 0.00 0.00 2.26", "F -1.87 -1.08 0.68", "Y -2.03 1.18 1.89", "Y 0.00 -2.35 1.89", "Y -2.03 -1.17 -1.89", "Y 0.00 2.35 -1.89", "Y 2.03 -1.17 -1.89", "Y 2.03 1.17 1.89", "F 3.78 -2.18 -0.70", "F 0.00 4.36 -0.70", "F 0.00 -4.37 0.70", "F 3.78 2.18 0.70", "F -3.78 2.18 0.70", "F -3.78 -2.18 -0.70", "O 1.90 -3.31 -2.33", "O -1.92 3.30 -2.33", "O -1.92 -3.30 2.33", "O 1.90 3.31 2.33", "O -3.82 -0.01 2.33", "O 3.82 0.01 -2.33", "O 3.82 -0.01 2.33", "O 1.92 3.31 -2.33", "O -3.82 0.01 -2.33", "O -1.90 -3.31 -2.33", "O 1.92 -3.31 2.33", "O -1.90 3.31 2.33"], "highest_saddle": ["Ca 0.00 0.00 0.00", "F 0.00 -1.16 1.75", "O 0.00 2.10 -0.44", "O 1.85 -1.02 -0.48", "O -1.85 -1.02 -0.48", "Y 2.31 1.30 -0.04", "Y -2.31 1.30 -0.04", "Y 0.00 -2.69 0.06", "F 1.59 0.98 2.13", "F -1.60 0.98 2.13", "O 0.00 -2.28 -2.18", "O -1.95 1.12 -2.22", "O 1.95 1.12 -2.22", "Y 0.00 2.18 -2.84", "Y 1.91 -1.14 -2.82", "Y -1.90 -1.14 -2.82", "Y 0.00 0.01 3.62", "F 0.00 -0.04 -3.75", "F 2.01 3.29 1.00", "F -2.01 3.29 1.00", "F -3.85 0.05 1.03", "F 3.85 0.05 1.03", "F 2.01 -3.37 0.87", "F -2.01 -3.37 0.87", "F 0.00 -3.48 2.16", "Y 0.00 4.37 -0.01", "Y -3.82 -2.24 -0.01", "Y 3.82 -2.24 -0.01"]}, "notes_on_the_results": {"doubts": ["In r²SCAN the search met a form with two or more host atoms on other elements' sites, 2.2 eV under the path's top. It doesn't follow such forms, and a path through them could be lower."]}, "warnings_in_any_run_including_those_set_aside": {"cutoff_below_recommended": "The cutoff of 420 eV is below the recommended 500 eV.", "neb_end_point": "The last end point is at least 3.367 eV higher than another geometry on the same side of the energy maximum, so the barrier from this end point is underestimated."}, "run_times": ["a first look at one charge, with several r²SCAN relaxations side by side, in our DFT code (97 atoms): 176 s on 16 vCPUs (AMD EPYC).", "a stretch of the search, which is many r²SCAN relaxations and elastic bands, in our DFT code, 3 runs (97 to 289 atoms): 161 to 6,081 s each on 16 vCPUs (AMD EPYC).", "r²SCAN single point, in our DFT code, 2 runs (97 atoms): 27 to 33 s each on 16 vCPUs (AMD EPYC).", "r²SCAN single point, at the higher cutoff and on the finer mesh, in our DFT code, 5 runs (289 atoms): 108 to 122 s each on 16 vCPUs (AMD EPYC).", "relaxations in r²SCAN and then in HSE06, in our DFT code (97 atoms): 93 s on 16 vCPUs (AMD EPYC).", "elastic bands in r²SCAN and then in HSE06, with their ends' relaxations, in our DFT code, 4 runs (97 atoms): 411 to 565 s each on 16 vCPUs (AMD EPYC).", "HSE06 single point, in our DFT code (97 atoms): 61 s on 16 vCPUs (AMD EPYC).", "r²SCAN single points that test a closed shell against spin-polarised states, in our DFT code, 3 runs (97 to 289 atoms): 53 to 264 s each on 16 vCPUs (AMD EPYC)."]}